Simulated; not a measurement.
{"formula": "CrCoRh6", "space_group": "P4/mmm", "property": "magnetic ground state among collinear orders", "method": {"name": "r²SCAN", "program": "dft", "known_error": "On metals of V to Ni other than oxides and halides in our tests, it told rightly whether a magnet has a net moment or is an antiferromagnet in 82 of 96, made strong magnets' net moments 14% too large on average, and gave moments to 13 of 22 that have no magnetic order. Its competing phases and elements may have used any of our builds. Put on one zero, their energies agreed within 0.13 meV per atom in nine of ten, but about one magnetic run in fifty ended in another state."}, "notes": ["The moments are spins alone, and a site's is that within a sphere whose radius is about 0.4 of its atom's shortest bond.", "A label such as Rh1 counts that element's sites, in the structure's order.", "r²SCAN puts the magnetic metals Cr, Fe and Co too low in energy beside many of their compounds, so one that has been made can seem unstable, most of all where that element is among its competing phases.", "Plain r²SCAN's moments in the antiferromagnetic metals that we tested were about right where the measured ones are large, but 1 to 2 μB too high where those are about 2 μB or less. Plain r²SCAN also gives moments, small or large, to many metals that have no magnetic order."], "caution": "Some of these results are doubtful; see the notes after them.", "structure": {"cell": {"a": 5.338, "c": 3.753}, "sites": [["Cr", "1a", 0, 0, 0], ["Co", "1c", 0.5, 0.5, 0], ["Rh", "2f", 0, 0.5, 0], ["Rh", "4k", 0.2497, 0.2497, 0.5]], "relaxed_in": "r²SCAN", "starting_structure": "a calculated one from the Alexandria database"}, "values": {"magnetic_order": "antiferromagnetic", "kind_of_order_is_decided_in_this_method": true, "net_moment_μB_per_formula_unit": 0.0, "site_moments_μB": {"Cr": [2.61, -2.61], "Co": [2.27, -2.27], "Rh1": [0.05, -0.05]}, "list_of_orders": [{"order": "the ground state's order (spins opposed in none of the Co–Cr pairs at 3.76 Å, all of the Cr–Cr pairs at 3.77 Å and none at 5.32 Å)", "energy_meV_per_magnetic_atom": -99}, {"order": "Co opposed to Cr (spins opposed in all of the Co–Cr pairs at 3.76 Å, none of the Cr–Cr pairs at 3.77 Å and none at 5.32 Å)", "energy_meV_per_magnetic_atom": -92}, {"order": "spins opposed in half of the Co–Cr pairs at 3.76 Å, none of the Cr–Cr pairs at 3.77 Å and all at 5.32 Å", "energy_meV_per_magnetic_atom": -12.8}, {"order": "parallel spins", "energy_meV_per_magnetic_atom": 0}]}, "ground_state": {"method": "r²SCAN", "program": "dft", "energy_above_hull_meV_per_atom": 19}, "notes_on_the_results": {"notes": ["By their coarse meshes of k-points, the list's energies can be several meV off.", "Spins are opposed in all of the Co–Co pairs at 3.75 Å and in all of the Cr–Cr pairs at 3.75 Å. The spins form alternating (001) layers, 3.8 Å apart.", "This is the lowest state found from 11 collinear starts. The list's distances and energies, per Cr or Co atom, are from rougher runs with fewer k-points, on the structure relaxed from parallel spins. With the two compared states relaxed and with the full k-points, this state lies 109 meV per Cr or Co atom below parallel spins. The list leaves out further states, from −7.3 up."]}}